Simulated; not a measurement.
{"formula": "ZnBeS2", "space_group": "R3m", "property": "phonon spectrum", "method": {"name": "harmonic phonons by finite displacements in r²SCAN", "program": "The DFT code for the forces and phonopy 4.13 for the interpolation, with our own scripts for the force constants and sums", "known_error": "In our tests of r²SCAN on insulators without moments, the highest optical frequency at Γ, without any longitudinal shift, was typically 1.3% from the measured one (91 crystals) and the entropy at 298 K 1.2% (62), with nine in ten within about 6 and 4%, but one soft polar mode was 30% too low."}, "notes": ["The force constants are from frozen waves at 8 distinct wavevectors, on a superlattice that is at least 14 Å across.", "The LO–TO splitting is from Born charges and ε∞ found by perturbation theory with r²SCAN.", "The optical frequencies at Γ are without the shift of the longitudinal modes.", "The sums over the modes are given whether or not the crystal survives to each temperature, and leave out anharmonicity and thermal expansion.", "An instability between the calculated wavevectors could be missed, as could a weak one to a uniform strain.", "The Debye temperature is that of a Debye spectrum with the same mean frequency, and can lie far from the usual one, which rests on the sound waves.", "The dispersion's lines are in the reciprocal axes of the conventional cell, and run from Γ up to the wave that doubles the primitive cell. A point with * is interpolated, which is least sure for the lowest branches, and can make a real mode imaginary. At ζ = 0 the longitudinal modes have their shift for that direction.", "Wavevectors q are in the reciprocal axes of the conventional cell.", "The remaining notes are on the crystal's structure and ground state.", "The gap in r²SCAN is typically 20 to 30% too narrow, by our tests."], "structure": {"cell": {"a": 3.629, "c": 17.867}, "sites": [["Zn", "3a", 0, 0, 0], ["Be", "3a", 0, 0, 0.4994], ["S", "3a", 0, 0, 0.1297], ["S", "3a", 0, 0, 0.6162]], "relaxed_in": "r²SCAN", "starting_structure": "a calculated one from the Materials Project"}, "values": {"has_imaginary_modes": false, "highest_frequency_cm-1": 633, "optical_frequencies_at_gamma_cm-1": [115, 115, 269, 317, 317, 361, 443, 443, 572], "highest_longitudinal_frequency_at_gamma_cm-1": 633, "frequencies_at_zone_boundary_cm-1": {"q = (0, 0, 3/2)": [65, 65, 111, 111, 157, 241, 316, 316, 370, 440, 440, 632], "q = (0, 1/2, 1)": [81, 94, 139, 196, 276, 315, 336, 340, 375, 395, 500, 558], "q = (1/2, 0, 1/2)": [90, 128, 169, 203, 276, 310, 327, 337, 380, 392, 476, 557]}, "dispersion_cm-1": {"(ζ, 0, 0)": {"ζ = 0": [0, 0, 0, 115, 118, 269, 317, 331, 361, 443, 524, 572], "ζ = 3/8*": [85, 111, 154, 190, 268, 295, 327, 336, 378, 399, 496, 551], "ζ = 3/4": [84, 102, 145, 165, 219, 264, 328, 334, 368, 414, 481, 586], "ζ = 9/8*": [58, 85, 125, 129, 157, 255, 321, 326, 362, 434, 471, 608], "ζ = 3/2": [81, 94, 139, 196, 276, 315, 336, 340, 375, 395, 500, 558]}, "(ζ, ζ, 0)": {"ζ = 0": [0, 0, 0, 115, 118, 269, 317, 331, 361, 443, 524, 572], "ζ = 1/6*": [78, 106, 136, 188, 229, 277, 328, 336, 372, 418, 506, 544], "ζ = 1/4": [102, 121, 155, 238, 272, 297, 319, 348, 377, 403, 487, 529], "ζ = 1/3*": [111, 122, 150, 263, 277, 309, 314, 354, 379, 393, 478, 529], "ζ = 1/2": [81, 94, 139, 196, 276, 315, 336, 340, 375, 395, 500, 558]}, "(0, 0, ζ)": {"ζ = 0": [0, 0, 0, 115, 115, 295, 317, 317, 362, 443, 443, 633], "ζ = 3/8*": [22, 22, 52, 115, 115, 288, 317, 317, 364, 443, 443, 633], "ζ = 3/4*": [42, 42, 101, 114, 114, 272, 317, 317, 367, 442, 442, 632], "ζ = 9/8*": [58, 58, 112, 112, 140, 252, 316, 316, 369, 441, 441, 632], "ζ = 3/2": [65, 65, 111, 111, 157, 241, 316, 316, 370, 440, 440, 632]}}, "density_of_states": {"bin_width_cm-1": 40, "percent_of_modes": [0, 3, 13, 10, 4, 4, 10, 6, 16, 11, 5, 2, 7, 5, 3, 1]}, "mean_frequency_cm-1": 296, "mean_frequency_by_element_cm-1": {"Zn": 164, "Be": 446, "S": 287}, "debye_temperature_of_the_mean_frequency_K": 568, "widest_gap_cm-1": 12, "branch_groups": [{"branches": 9, "range_cm-1": [0, 380], "kinetic_energy_percent": {"S": 62, "Zn": 33}}, {"branches": 3, "range_cm-1": [392, 633], "kinetic_energy_percent": {"Be": 85, "S": 15}}], "zero_point_energy_meV_per_atom": 55.0, "vibrational_free_energy_meV_per_atom": {"50 K": 55, "100 K": 53, "200 K": 43, "298 K": 24, "600 K": -73, "1000 K": -257}, "vibrational_entropy_J_per_K_mol_atoms": {"50 K": 1.5, "100 K": 5.6, "200 K": 14.6, "298 K": 22.2, "600 K": 37.9, "1000 K": 50.2}, "isochoric_heat_capacity_J_per_K_mol_atoms": {"50 K": 3.4, "100 K": 9.0, "200 K": 17.1, "298 K": 20.6, "600 K": 23.7, "1000 K": 24.5}, "isochoric_specific_heat_at_298_K_J_per_g_K": 0.596, "mean_on_site_force_constant_N_per_m": {"Zn": 138, "Be": 113, "S": 175}, "rms_displacement_along_one_axis_at_298_K_Å": {"Zn": 0.094, "Be": 0.095, "S": 0.081}, "rms_displacement_along_one_axis_at_0_K_Å": {"Zn": 0.045, "Be": 0.07, "S": 0.048}, "rms_displacement_by_axis_at_298_K_Å": {"Zn": {"c": 0.091, "perpendicular to c": 0.095}, "Be": {"c": 0.091, "perpendicular to c": 0.097}, "S": {"c": 0.078, "perpendicular to c": 0.082}}}, "ground_state": {"method": "r²SCAN", "program": "dft", "energy_above_hull_meV_per_atom": 51, "magnetic_order": "none"}, "notes_on_the_results": {"notes": ["The zone's boundary is listed only where a wave doubles the cell. The softest mode there has 69% of its kinetic energy on Zn and 29% on S, and moves the atoms mostly perpendicular to c. Zn moves furthest."]}, "run_times": {"this_property": ["r²SCAN single point, 58 runs: from 7 s (4 atoms, 256 k-points) to 27 s (16 atoms, 64 k-points) on 4 vCPUs (Intel Xeon), summing to 19 min.", "r²SCAN DFPT permittivity and Born charges with their ground state (4 atoms, 196 k-points, further k-points of its own for the field's response): 7 s on 16 vCPUs (Intel Xeon).", "phonopy, phonon spectrum and thermal properties from given force constants (4 atoms): 2 s on 4 vCPUs (AMD EPYC).", "phonopy, phonon density of states from given force constants (4 atoms): 1 s on 4 vCPUs (Intel Xeon).", "phonopy, phonon dispersion from given force constants (4 atoms): 2 s on 4 vCPUs (AMD EPYC).", "Together these used 76 vCPU-minutes."]}}